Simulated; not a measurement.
{"formula": "Ca3B2N4", "space_group": "Pnnm", "property": "point defect", "of": {"defect": "Ca vacancy", "site": ["Ca", "2a", 0, 0, 0]}, "method": {"name": "r²SCAN supercell at one k-point, searched from several starting structures in PBEsol, corrected for its size, and set against HSE06's band edges", "program": "VASP 6.6.1, with our DFT code for the band edges and the permittivity, and pydefect 0.10.1 for the correction", "known_error": "This sort of defect wasn't checked systematically, but donors' levels deeper than 0.1 eV were 0.4 eV from measured ones on average, and anion vacancies' 0.6 eV, and localised holes were up to 0.8 eV too deep; formation energies were 0.5 eV off for Schottky and Frenkel pairs, nearly all in halides, and a like calculation of neutral oxygen vacancies was 0.8 eV off."}, "notes": ["The remaining notes are on the crystal's structure and ground state.", "The gap in r²SCAN is typically 20 to 30% too narrow, by our tests."], "caution": "Some of these results are doubtful; see the notes after them.", "structure": {"cell": {"a": 7.354, "b": 10.429, "c": 10.191}, "sites": [["Ca", "2a", 0, 0, 0], ["Ca", "2b", 0, 0, 0.5], ["Ca", "2c", 0, 0.5, 0], ["Ca", "4g", 0.2471, 0.2416, 0], ["Ca", "8h", 0.0096, 0.7394, 0.2536], ["B", "4g", 0.259, 0.7399, 0], ["B", "8h", 0.238, 0.0043, 0.2553], ["N", "4g", 0.0773, 0.7457, 0], ["N", "4g", 0.4392, 0.728, 0], ["N", "8h", 0.2067, 0.1031, 0.1762], ["N", "8h", 0.2337, 0.4082, 0.1602]], "relaxed_in": "r²SCAN", "starting_structure": "a calculated one from the Alexandria database"}, "values": {"host_band_gap_eV": 3.57, "stable_charges": [0, -1, -2], "further_charges_may_be_stable": true, "transition_levels": [{"charges": "0/-1", "above_valence_band_eV": null, "below_conduction_band_eV": null}, {"charges": "-1/-2", "above_valence_band_eV": 0.72, "below_conduction_band_eV": 2.85, "kind": "hole localised at the defect"}], "formation_energy_with_fermi_level_at_valence_band_top_eV": {"0": null, "-1": 5.42, "-2": 6.15}, "formation_energy_with_fermi_level_in_mid_gap_eV": 2.58, "growth_for_these_energies": {"favours_the_defect": "most", "chemical_potentials_from_elements_at_0_K_eV": {"Ca": -1.55}, "in_equilibrium_with": ["N₂ gas at 1000 K and 1 bar", "solid BN from the Materials Project"]}, "opposite_growth": {"chemical_potentials_from_elements_at_0_K_eV": {"Ca": -0.01}, "in_equilibrium_with": ["solid Ca₃BN₃ from the Materials Project", "solid CaB₄ from the Materials Project"], "adds_to_formation_energy_eV": 1.54}, "unpaired_electrons": {"-1": 1, "-2": 0}, "capture_of_a_carrier": {"charge_before": -1, "captures": "electron", "zero_phonon_line_eV": 2.85, "relaxation_energy_eV": 0.69, "mean_phonon_energy_meV": 72, "huang_rhys_factor": 9.6, "classical_barrier_to_nonradiative_capture_eV": 1.67, "emission_peak_if_radiative_eV": 2.15, "emission_width_at_300_K_eV": 0.56}}, "ground_state": {"method": "r²SCAN", "program": "our DFT code", "energy_above_hull_meV_per_atom": 0, "magnetic_order": "none"}, "notes_on_the_results": {"notes": ["Charges from +2 to −2 were calculated, in a supercell of 108 atoms whose images lie 12.6 Å apart. There, at one mean-value k-point, away from Γ, VASP relaxed 23 defect structures with PBEsol, and then, with r²SCAN, the best at each charge that the defect held. A relaxation stops, often at its first step in the second functional, once it is predicted to gain under 4 meV more in the first or 8 meV in the second, and that gain is counted. One that runs out of steps may have up to 50 meV left. The size correction (after Kumagai and Oba) uses a static permittivity of 13.5 to 14.4 by axis. Of three sites it is on the one that is lowest at a charge of −2, by 0.06 and 0.40 eV in PBEsol. Its other charges were started only there, and on another site its levels may differ. Of the five sites that Ca has, only three were calculated.", "Aligned by the mean electrostatic potential, HSE06's valence-band top lies 0.49 eV below r²SCAN's, and its conduction-band bottom 0.17 eV above r²SCAN's, whose gap is 2.90 eV with the supercell's settings. Unless it is said below, a deep level stays put while those edges move, so its depth changes by that edge's shift.", "The level (0/−1) isn't given: a further hole may well be held like the one before it, but this method can't show how deeply. At the level (−1/−2) the hole is localised on and around one N (one with 1 B and 3 Ca neighbours). Its energy is taken from the orbital that it empties, in the distorted cell with that orbital filled, since r²SCAN would spread it out, and moves with the valence-band top from r²SCAN to HSE06. It isn't known whether the defect can turn positive.", "At a charge of −2, its 6 nearest N (at first 2.59 to 2.71 Å away) move about 0.35 Å outwards, its 2 nearest Ca (at first 3.11 Å away) move about 0.2 Å inwards, and its 4 nearest B (at first 3.14 Å away) move about 0.1 Å outwards. At a charge of −1 the defect has the localised hole. 51% of its orbital is on one N, with 29% on another N nearby. The first N's bond to B, of 1.32 Å, hardly changes, and its 3 bonds to Ca, of 2.31 to 2.37 Å, lengthen by between 0.05 and 0.12 Å.", "At a charge of −1 the defect can capture an electron from the conduction-band bottom, which frees 2.85 eV. The atoms then move, by 1.9 amu^½ Å in mass-weighted distance, and give 0.69 eV to phonons, so the emission peaks at 2.15 eV. Of that relaxation, 0.31 eV is the correction for the cell's size, mostly for the ions' polarisation beyond it. The motion and its forces are only those within the cell. By the forces that set off that motion, the phonons' mean energy is 72 meV, and so the Huang–Rhys factor is 9.6. That makes the band 0.53 eV wide at half its height in the cold, and 0.56 eV at 300 K. The two states' parabolas cross 1.7 eV up, which is the classical barrier to capture without light. Any error in HSE06's gap passes into these energies. Stiff modes rule the phonons' mean energy, so the Huang–Rhys factor is a lower bound. In our tests in GaN, this method's emission peaks were 0.15 to 0.9 eV too low.", "At a charge of +2, +1 and 0 at least one starting structure didn't settle, or rearranged the whole cell, and is left out. At a charge of 0 or above, the vacancy's holes can bond the anions around it in many ways. So further starting structures brought those anions together, or moved one towards the empty site. The most promising new structures, if any, were also relaxed in r²SCAN, and count where it finds them clearly lower. A still lower one isn't ruled out.", "These further numbers aren't settled. A state at a charge of +2 isn't counted, since this method can't put a further, loosely held hole on the same footing as the trapped first one. If it is counted, then by r²SCAN's own states, at +2, +1, 0 and −2, without the trapped one, (+2/+1) lies 0.05 eV above the valence-band top, and (+1/−2) lies 0.22 eV above the valence-band top.", "These numbers aren't settled, and are only for information. With the Fermi level at the valence-band top, the formation energy came out at 5.36 eV or less at a charge of 0. A bound isn't a run's energy, but that of the next charge with a weakly bound carrier added.", "With the Fermi level at the valence-band top, the formation energy is 5.48 eV at a charge of +1. By these runs that charge is never stable, and in a larger cell the defect may not keep it.", "N₂ is taken as no richer than at 1000 K and 1 bar, and all else is at 0 K. With the Fermi level less than 0.50 eV below the conduction-band bottom its energy is below zero, so it would form until it had pushed the Fermi level back.", "HSE06 often makes so wide a gap too narrow, by a few tenths of an eV or, in the widest, by over 2 eV, so levels may lie further from one edge or both than is given, and one just inside the true gap may be missed. The edges' error also passes into the formation energies of charged states, and of those with a shallow or localised carrier.", "Another form of this crystal is 3 meV per atom lower, so this one may be unstable to a distortion that this supercell can't hold."]}, "run_times": {"this_property": ["Our DFT code, r²SCAN single point (54 atoms, 3×3×3 k-mesh): 15 s on 16 vCPUs (AMD EPYC).", "Our DFT code, HSE06 single point (54 atoms, 3×3×3 k-mesh): 4.8 min on 32 vCPUs (AMD EPYC).", "Our DFT code, r²SCAN single point with band energies (54 atoms, 36 k-points, bands at 4 k-points): 28 s on 16 vCPUs (AMD EPYC).", "Our DFT code, r²SCAN DFPT Γ-point phonons, permittivity and Born charges with their ground state (54 atoms, 24 k-points, further k-points of its own for the field's response): 4.8 min on 16 vCPUs (AMD EPYC).", "pydefect, finite-size charge corrections, 24 runs: 2 to 4 s each on 4 vCPUs (AMD EPYC), summing to 61 s.", "Its runs, timed or not, include those on the perfect crystal, and any on an element, but not those behind its hull of competing phases."]}}